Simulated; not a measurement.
{"formula": "TaPd", "space_group": "P4/nmm", "property": "dilute substitutional solute", "of": {"solute": "P"}, "method": {"name": "r²SCAN supercell, relaxed in a fixed cell and corrected for its strain", "program": "dft", "known_error": "In pure non-magnetic metals, plain r²SCAN missed 22 measured heats of solution by 0.13 eV on average and up to 0.5, 32 changes of volume by 0.6 Å³ and up to 3.8, with transition metals' the worst, and 18 bindings with a vacancy by 0.07 eV and up to 0.2, and all three heats at saturation were 0.3 to 0.7 eV too high; no compound was checked."}, "notes": ["One atom of P took the place of one of Pd or Ta in a supercell of 48 atoms that repeats every 9.5 Å, and the atoms were relaxed in the fixed cell. Each of two unlike sites was calculated.", "The values leave out spin–orbit coupling."], "structure": {"origin_choice": 2, "cell": {"a": 3.287, "c": 6.068}, "sites": [["Ta", "2c", 0.25, 0.25, 0.1446], ["Pd", "2c", 0.25, 0.25, 0.6307]], "relaxed_in": "r²SCAN", "starting_structure": "a calculated one from the Materials Project"}, "values": {"replaces": "Pd", "heat_of_solution_from_its_element_eV": -0.53, "chemical_potential_of_the_replaced_atom_for_that_heat_from_its_element_eV": -0.69, "heat_of_solution_at_saturation_eV": 1.84, "change_of_volume_Å3_per_solute_atom": -0.8}, "ground_state": {"method": "r²SCAN", "program": "dft", "energy_above_hull_meV_per_atom": 0, "magnetic_order": "none"}, "notes_on_the_results": {"notes": ["Its heat of solution on Pd is −0.53 eV, counted from black P (space group Cmce; measured enthalpies usually start from red P or else from white P, which lies higher), so dissolving it gives off heat. That is for the growth of the host that favours the solute most, with a chemical potential, counted from the element at 0 K, of −0.69 eV for Pd, in equilibrium with solid Ta₂Pd from OQMD. The heat would be 0.44 eV on Ta, in the growth that favours each. So those differences needn't be site preferences. The P prefers the site of Pd to that of Ta by 1.04 eV where the host is grown poorest in Pd, and the site of Pd to that of Ta by 0.90 eV where it is poorest in Ta. At saturation the heat on Pd is 1.84 eV, with chemical potentials, counted from the elements at 0 K, of −2.30 eV for P and −0.62 eV for Pd, in equilibrium with solid TaPd₂ from the Materials Project and solid Ta₃P from the Materials Project. The higher the heat at saturation, the less dissolves.", "With the P on Pd, relaxing moves the nearest atoms: 6 Ta by between 0.02 Å inwards and 0.09 Å outwards; 4 Pd by 0.12 Å inwards on average. The P ends 0.35 Å off the site, and as nearest neighbours has 6 Ta at 2.53 to 3.39 Å and 8 Pd at 2.88 to 3.39 Å. By the cell's stress and the host's bulk modulus, each atom of P would shrink the crystal by 0.8 Å³, or 5% of a mean atom's volume. This state has no moments, and no run started with one on the solute.", "On Ta the P would change the volume by −6.1 Å³, and has 6 Pd at 2.60 to 3.20 Å and 4 Ta at 2.80 Å.", "No site between the atoms was calculated. Each cell was relaxed again after the P had been pushed 0.3 Å off its place, so that no symmetry could hold it. That gained no more than 0.02 eV. A lower form may still have been missed. Zero-point motion and the entropy of vibrations are left out."]}, "run_times": {"this_property": ["Choice of a supercell: 3 s on 16 vCPUs (AMD EPYC).", "r²SCAN single point (4 atoms, 2,160 k-points): 37 s on 4 vCPUs (AMD EPYC 9R45).", "r²SCAN single point, 6 runs: from 19 s (4 atoms, 2,160 k-points) to 2.6 min (48 atoms, 180 k-points) on 16 vCPUs (AMD EPYC), summing to 7.8 min.", "r²SCAN relaxation in a fixed cell, 6 runs (48 atoms, 24 k-points): from 39 s (4 steps) to 82 s (6 steps) on 16 vCPUs (AMD EPYC), summing to 6.0 min.", "Together these used 3.8 vCPU-hours.", "Its runs, timed or not, include those on the perfect crystal, but not any shared ones behind its elements' energies and its competing phases."]}}